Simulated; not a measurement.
{"formula": "Cu2Ga2Te3S", "space_group": "C2", "property": "Pockels effect", "method": {"name": "r²SCAN perturbation theory for χ⁽²⁾, the Raman tensors and the Born charges, and r²SCAN+rVV10 finite displacements for the vibrations at Γ, in a clamped cell at 0 K and at low optical frequency", "program": "The DFT code, with our own scripts for combining those by Veithen, Gonze and Ghosez's formula", "known_error": "In our tests on three crystals whose gaps in r²SCAN are under 1.5 eV, CdSe's r was 0.9 times the measured one, GaAs's 1.4 times, and CuCl's had the wrong sign."}, "notes": ["r is in Voigt's notation, with x along a, y along b and z normal to both. Symmetry gives the entries that aren't listed, and all change sign in the inverted crystal.", "Each largest value is over all polarisations of the light and directions of the field. The field's sense, which isn't given, is the one that makes r positive, and its parts' signs follow that.", "A field E changes the refractive index n by −n³rE/2.", "Copper's filled 3d levels lie too high in r²SCAN, which often makes the gap far too narrow, so the electrons' response may be several times too large.", "The electrons' and the ions' parts are given for the six largest entries only.", "The values leave out spin–orbit coupling.", "The remaining notes are on the crystal's structure and ground state.", "r²SCAN+rVV10 puts Cu's and Ag's filled d levels too high, so such a compound's gap is typically 0.6 to 1.1 eV too narrow, and can close."], "values": {"largest_r_pm_per_V": 6.3, "largest_n3r_pm_per_V": 216, "largest_n3r_over_the_permittivity_along_the_field_pm_per_V": 16.9, "of_the_largest_r": {"light_polarised": "at θ = 44° from z and φ = 63° from x", "field": "at θ = 39° from z and φ = 59° from x", "electrons_part_pm_per_V": 5.6, "ions_part_pm_per_V": 0.7, "clamped_permittivity_along_the_field": 12.8, "vibrations_that_give_most": [{"frequency_cm-1": 198, "part_pm_per_V": -0.44, "kinetic_energy": "57% on Ga and 42% on Te"}, {"frequency_cm-1": 83, "part_pm_per_V": 0.36, "kinetic_energy": "37% on Te, 34% on Cu and 24% on Ga"}, {"frequency_cm-1": 306, "part_pm_per_V": 0.3, "kinetic_energy": "77% on S and 19% on Ga"}]}, "r_pm_per_V": {"r43": -3.86, "r63": -3.69, "r32": -3.6, "r41": -3.49, "r52": -3.39, "r12": 3.14, "r61": 2.67, "r22": -0.83}, "electrons_parts_pm_per_V": {"r43": -3.39, "r63": -3.15, "r32": -3.43, "r41": -3.17, "r52": -3.12, "r12": 2.66}, "ions_parts_pm_per_V": {"r43": -0.47, "r63": -0.54, "r32": -0.17, "r41": -0.32, "r52": -0.27, "r12": 0.48}, "refractive_indices_for_light_polarised": {"at θ = 20° from z and φ = 0° from x": 3.244, "along b": 3.251, "at θ = 70° from z and φ = 180° from x": 3.308}}, "structure": {"cell": {"a": 12.885, "b": 5.837, "c": 5.816, "beta": 116.17}, "sites": [["Cu", "4c", 0.113, 0, 0.8357], ["Ga", "4c", 0.1194, 0.4545, 0.3866], ["Te", "2a", 0, 0.7312, 0], ["Te", "4c", 0.2495, 0.7221, 0.7656], ["S", "2b", 0, 0.2252, 0.5]], "relaxed_in": "r²SCAN+rVV10", "starting_structure": "a calculated one, made by putting other elements into a structure from the Materials Project or the Crystallography Open Database and relaxing it with the learned potential PET-OMat"}, "ground_state": {"method": "r²SCAN+rVV10", "program": "dft", "energy_above_hull_meV_per_atom": 29, "magnetic_order": "none"}, "notes_on_the_results": {"notes": ["The electrons' response keeps r²SCAN's own gap, which is about 0.8 eV on its k-mesh, though a mesh can miss the band edges. The cell is clamped, as above its acoustic resonances, so the part that a piezoelectric strain adds is left out.", "The product n³r is largest for about the same light and field as r.", "The ratio of n³r to the clamped permittivity along the field is largest for about the same light and field as r."]}, "run_times": {"this_property": ["r²SCAN DFPT Raman tensors and χ⁽²⁾ with their ground state (8 atoms, 4×4×4 k-mesh, 9×9×9 k-mesh for the density and further k-points of its own for the field's response): 27 min on 16 vCPUs (AMD EPYC).", "r²SCAN+rVV10 finite-difference Γ-point phonons with their ground state (8 atoms, 135 k-points): 3.4 min on 16 vCPUs (AMD EPYC).", "r²SCAN DFPT permittivity and Born charges with their ground state (8 atoms, 135 k-points, 320-point k-mesh for the density and further k-points of its own for the field's response): 3.1 min on 16 vCPUs (AMD EPYC).", "Together these used 8.8 vCPU-hours."]}}